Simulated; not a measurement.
{"formula": "Ba2Ag(PO4)2", "space_group": "C2/m", "property": "electric field gradients and quadrupole couplings", "method": {"name": "r²SCAN", "program": "dft", "known_error": "In our tests on 74 crystals, none a known magnet or with a U, 83 quadrupole couplings lay typically 10% from the measured ones, but small ones can be far off, and in four salts with nearly degenerate d orbitals Fe's Mössbauer splittings were mostly 1.6 to 3 times too large."}, "notes": ["The gradients are for atoms at rest. Vzz is the tensor's principal value of largest size. A coupling is the size of eQVzz/h, for the isotope's tabulated quadrupole moment Q (Stone, IAEA, INDC(NDS)-0833, 2021). A site's number counts its element's sites in the structure's order.", "The gradients are those of the magnetic state, whose order, uneven filling of the orbitals or slight distortion can give a site a gradient or an asymmetry that the structure's symmetry forbids. Where it makes a site's atoms differ, the largest is given. An NQR line leaves out the hyperfine field of that order, which would split it.", "The remaining notes are on the crystal's structure and ground state.", "r²SCAN can choose the wrong magnetic order, or give one to a crystal that really has none."], "caution": "Some of these results are doubtful; see the notes after them.", "structure": {"cell": {"a": 12.289, "b": 5.302, "c": 6.878, "beta": 104.54}, "sites": [["Ag", "2a", 0, 0, 0], ["Ba", "4i", 0.3281, 0, 0.2878], ["P", "4i", 0.3589, 0, 0.7936], ["O", "4i", 0.242, 0, 0.6457], ["O", "4i", 0.4514, 0, 0.6829], ["O", "8j", 0.1348, 0.2649, 0.067]], "relaxed_in": "r²SCAN", "starting_structure": "a calculated one, made by putting other elements into a structure from the Materials Project or the Crystallography Open Database and relaxing it with the learned potential PET-OMat"}, "values": {"sites": {"Ag": {"Vzz_1e21_V_per_m2": 5.65, "asymmetry": 0.55}, "Ba": {"Vzz_1e21_V_per_m2": 6.89, "asymmetry": 0.51, "isotope": "137Ba", "quadrupole_coupling_size_MHz": 39.3, "highest_NQR_line_MHz": 20.5}, "P": {"Vzz_1e21_V_per_m2": -1.91, "asymmetry": 0.93}, "O1": {"Vzz_1e21_V_per_m2": 7.4, "asymmetry": 0.07, "Vzz_axis": "towards a neighbouring P", "isotope": "17O", "quadrupole_coupling_size_MHz": 4.58, "highest_NQR_line_MHz": 1.37}, "O2": {"Vzz_1e21_V_per_m2": 7.53, "asymmetry": 0.13, "Vzz_axis": "towards a neighbouring P", "isotope": "17O", "quadrupole_coupling_size_MHz": 4.66, "highest_NQR_line_MHz": 1.39}, "O3": {"Vzz_1e21_V_per_m2": 8.8, "asymmetry": 0.7, "Vzz_axis": "at 20° to its shortest bond (to P)", "isotope": "17O", "quadrupole_coupling_size_MHz": 5.45, "highest_NQR_line_MHz": 1.51}}}, "ground_state": {"method": "r²SCAN", "program": "dft", "energy_above_hull_meV_per_atom": 0, "magnetic_order": "antiferromagnetic"}, "notes_on_the_results": {"notes": ["By Löwdin's projections, O1's p orbital along the axis of Vzz holds 1.57 electrons, and the two across it 1.75 each on average; O2's p orbital along the axis of Vzz holds 1.56 electrons, and the two across it 1.76 each on average; O3's p orbital along the axis of Vzz holds 1.55 electrons, and the two across it 1.76 each on average. These counts move charge from anions to cations, so they compare only between sites with like neighbours, and to about 0.03 electron. In our tests such counts followed large changes of a gradient, but not always those of about 10%.", "Where the asymmetry is near 1, Vzz's sign and axis say little.", "The remaining notes are on the crystal's structure and ground state.", "Without a U, the gap in r²SCAN of a compound with moments on an open d shell can be several times too narrow."]}, "run_times": {"this_property": ["r²SCAN single point with electric field gradients (26 atoms, 108 k-points, spin-polarised): 67 s on 16 vCPUs (AMD EPYC).", "r²SCAN single point (26 atoms, 108 k-points, spin-polarised): 98 s on 16 vCPUs (AMD EPYC).", "Together these used 44 vCPU-minutes."]}}